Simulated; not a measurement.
{"formula": "Sc2TiInN", "space_group": "P4/mmm", "property": "optical response and colour of a metal", "method": {"name": "r²SCAN", "program": "dft", "known_error": "In our tests on 21 metals, its reflectance near 633 nm missed the measured one by 4 percentage points in the median, but by 19 to 28 in copper, TiN and AuAl₂, and in an earlier test by 38 in VN."}, "notes": ["The spectrum is that of independent particles, without local fields or spin–orbit coupling. The free electrons' damping isn't calculated, but taken as 0.1 eV. The transitions between bands are smeared by 0.1 eV, and their lifetimes, which would smooth peaks and dips, are left out.", "A reflectance is a flat surface's at normal incidence, and the colour is that of its mirror reflection in daylight. They and ε are means over polarisations. The film is free-standing and has that mean ε, and the sunlight is AM1.5G. The sphere is far smaller than the wavelength, and a value for a range is a mean over photon energy.", "These are the figures of the magnetic order that is given, and can change much with that order. The plasma energy and colour can be far off if the moments are false.", "The lowest plasmon is taken as the first energy at which ε₁ rises through zero with an ε₂ under 2, or under 5 if that zero is sharp. The strongest peak of energy loss can lie far higher. Over 8 eV ε₁ often grazes zero, so the plasmon can be many eV wide, and another zero could have counted. Its energy hasn't been tested against measurement.", "The remaining notes are on the crystal's structure and ground state.", "r²SCAN can give a metal moments that are too large, or that the real one lacks, and can choose the wrong order."], "values": {"unscreened_plasma_energy_of_free_electrons_eV": 2.71, "least_unscreened_plasma_energy_over_polarisations_eV": 2.49, "polarisation_of_plasmon_and_onset": "along c", "lowest_plasmon_eV": 8.67, "interband_onset_eV": null, "reflectance_percent": {"450 nm": 51, "550 nm": 52, "633 nm": 47, "650 nm": 47}, "permittivity_at_633_nm": {"ε1": 13, "ε2": 19}, "interband_ε2": {"0.5 eV": 24, "0.75 eV": 18, "1 eV": 15, "1.25 eV": 15, "1.5 eV": 14, "2 eV": 19, "3 eV": 15, "5 eV": 7.1}, "colour_CIELAB": {"L*": 77, "a*": -2, "b*": 0, "C*": 2}, "sunlight_absorbed_by_an_opaque_piece_percent": 52, "daylight_through_a_10_nm_film_percent": 20, "width_of_hyperbolic_range_eV": 0.0, "absorption_of_a_small_sphere_in_water_um2_per_um3": {"400 to 700 nm": 12, "700 to 1350 nm": 4.8}, "mean_interband_ε2_from_800_to_2500_nm": 16}, "structure": {"cell": {"a": 4.475, "c": 4.173}, "sites": [["Sc", "2e", 0, 0.5, 0.5], ["Ti", "1a", 0, 0, 0], ["In", "1c", 0.5, 0.5, 0], ["N", "1b", 0, 0, 0.5]], "relaxed_in": "r²SCAN", "starting_structure": "a calculated one from the Alexandria database"}, "ground_state": {"method": "r²SCAN", "program": "dft", "energy_above_hull_meV_per_atom": 29, "magnetic_order": "antiferromagnetic"}, "notes_on_the_results": {"notes": ["The free electrons' plasma energy is 2.71 eV (2.5 across c and 3.1 along c). The plasmon is given for light polarised along c, where the crystal conducts best. That polarisation's ε₁ first rises through zero at 0.66 eV, but with an ε₂ of 19 that is too damped to count as a plasmon. The lowest zero that is sharp, or has little loss, is the plasmon at 8.67 eV.", "Up to 8 eV, the mean ε₂ of the transitions between bands has local peaks of 27 at 0.4 eV, 23 at 2.2 eV and 9.4 at 5.8 eV. For light polarised along c, the ε₂ of the transitions between bands is already over 1 at 0.3 eV, the lowest energy that is looked at, so no onset is given. A clear window, in which it stays under 1 just above the plasmon, is looked for only where the plasmon lies under 5 eV.", "At 633 nm, depending on the polarisation, it reflects 48% across c and 46% along c, a contrast of 2 points.", "The absorption of a small sphere of it in water has no strong, clear peak between 0.5 and 5 eV, but rises to 55 μm² per μm³ by 5 eV. The sphere's plasmon needs ε₁ near −3.5 and a small ε₂.", "From 3.95 eV to 5.45 eV, ε₁ is negative for one polarisation and positive for another, and that is the widest of several such stretches. But to count as hyperbolic it has to be larger in size than ε₂ in both, and no such range is 0.05 eV wide. Within that stretch it comes nearest at 4.55 eV, where ε is −1.8 + 7.4i across c and 1.5 + 6.2i along c."]}, "run_times": {"this_property": ["r²SCAN single point with independent-particle optics (10 atoms, 512 k-points, 134 bands, k·p interpolation between the k-points, spin-polarised): 3.1 min on 4 vCPUs (AMD EPYC)."]}}